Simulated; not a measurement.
{"step": "Mo(C6H6)2* → Mo(C6H6)* + C6H6*", "abbreviations": {"C6H6": "benzene, C6H6"}, "face": "Mo₅Si₃(110)", "about": "Part of a network of reactions for the thermal atomic layer deposition of Mo5Si3 on itself. The slab was cut from the crystal at rev-vdW-DF2's lattice (a = 9.661, c = 4.905 Å), and is 6.8 Å thick, with its lowest 39% of atoms held and Si outermost. In rev-vdW-DF2 it had the lowest surface energy of 18 endings of 3 low-index faces that aren't polar, each in its smallest cell, at chemical potentials midway between those of the film's equilibria with its two neighbouring solids. In rev-vdW-DF2's tests of this slab with Cl, CO and an adatom, a finer k-mesh than the energies' moved an energy of adsorption by up to 0.01 eV (0.7%), a wider cell (where the site was the same) by 0.010 eV (0.5%), and more held layers by 0.11 eV (5.8%), where the percentages are of those energies' mean size.", "method": "Plane-wave PAW DFT in our DFT code. rev-vdW-DF2 made the structures and vibrations, from starts that learned potentials proposed, and r²SCAN+rVV10, optB88-vdW and RPBE are single points on those structures. optB88-vdW is close kin to rev-vdW-DF2, so their agreement shows little, and RPBE has no dispersion, so it binds large fragments too weakly. A star marks what is adsorbed. Each fragment is alone in its cell on a clean face, where a film that grows is crowded and rough. Energies are electronic, with no zero-point energy unless they say so. The slab is Mo50Si40, with its lowest 35 atoms held, in a cell of 1.68 nm² by 27.5 Å, with a dipole correction. Its k-mesh is 2×2 shifted for structures and 3×3 shifted for energies, which are extrapolated from a Gaussian smearing of 0.2 eV. Each energy had a search for lower electronic states. rev-vdW-DF2's also tested for a magnet, and the other methods have spin only where it found one. Wavenumbers are with the slab held still, so by the reduced mass the stretch of a bond to one of its atoms is too low, by up to about half where that atom is much the lighter. Reactants and products are each at their lowest found, and apart, from runs that aren't among those timed here. For a metal complex that any cycle doses, a whole silane, H2, O2, O3 and N2O, that is only among the forms in which it lands from the gas. Free molecules and solids were relaxed in rev-vdW-DF2 too, in cells and meshes of their own, and each method has one cutoff for them and the slab. Atoms count as bonded within 1.22 times the sum of their covalent radii plus 0.1 Å, and hollows of different stacking aren't told apart.", "search": "The learned potential PET-MAD began 64 scans, and refined the lowest, which it also tried at 24 other places. Another learned potential climbed from 32 copies of the lowest tops. DFT tried 4 of the lowest paths, and a lower one may exist. Moves between sites and conformers are taken to be faster than the step. One calculator jumped between all these structures, which is the likely cause of any warning on its trajectory's energy.", "known_errors": ["Against 15 barriers of small molecules on Ru, Rh, Ir and NiAl, derived from measurements (three are those of functionals that match molecular beams, one of them RPBE), the mean absolute error was 0.41 eV (46% of the mean size) in rev-vdW-DF2, 0.50 (55%) in r²SCAN+rVV10, 0.35 (39%) in optB88-vdW and 0.16 (18%) in RPBE. On average rev-vdW-DF2 put the 7 from the gas 0.56 eV (77%) too low, the 5 splittings on the surface 0.29 eV (31%) too low and the 3 recombinations 0.28 eV (22%) too high. In rev-vdW-DF2, 29 differences between them of over 0.2 eV (0.87 on average) were 58% off, and 86% had the right sign. So rev-vdW-DF2 missed our pass mark (0.2 eV and 25%, with differences under 50% off and 85% right in sign). RPBE met it. Trends between faces are barely tested. No measured case had a halogen, a precursor or a large ligand, or was on Mo or a silicide.", "In all 26 whole reactions that were checked against tabulated enthalpies (of metal halides, carbonyls and RuO₄), all four methods put the way from the gaseous precursor to the film too far uphill, by a mean 1.6 to 1.9 eV a molecule (47% to 57% of the mean size). Their spread doesn't show this error, and how it's shared among the steps is unknown.", "A random 162 steps were searched again on PET-MAD alone, about three times as hard and from another seed. In rev-vdW-DF2 its top was over 0.1 eV lower (about 14% of a typical barrier) in 24, and that much higher in 11. Only 10 of the lower ones were converged saddles that lead to the products, and those were at most 0.5 eV lower.", "As a test of the program alone, VASP made r²SCAN+rVV10 single points on the same structures for 1099 steps of smaller fragments without spin. Its barriers differed from our DFT code's by a mean 0.004 eV (0.6% of their mean size), and by at most 0.03."], "outcome": "On the lowest proposed path DFT couldn't converge this step's saddle, so the barrier is only an estimate, which may be too high or too low. The top is no stationary point: DFT relaxed it with its reacting coordinates held where PET-MAD's path was highest, and with springs on any other bond within the adsorbate that was about to part. Its distances from the slab were held too, as a first relaxation slid away from that point or was otherwise unsound. ", "reaction_energy_eV": {"rev-vdW-DF2": -2.3, "r²SCAN+rVV10": -2.44, "optB88-vdW": -2.07, "signs": "agree"}, "in_rev-vdW-DF2": {"apart": {"Mo(C6H6)2*": "no bond to the slab", "Mo(C6H6)*": "Mo to 3 Mo and 3 Si", "C6H6*": "C to 1 Si (×2); C to 1 Mo (×2)"}, "at_the_top": {"bonds_to_the_slab_Å": {"C24–Mo(s)": [2.63, 2.67], "H25–Mo(s)": [2.04]}, "own_bonds_Å": {"Mo1–C2": 2.18, "Mo1–C4": 2.22, "C2–C4": 1.44, "Mo1–C6": 2.22, "C4–C6": 1.43, "Mo1–C8": 2.21, "C6–C8": 1.43, "Mo1–C10": 2.21, "C8–C10": 1.43, "Mo1–C12": 2.18, "C2–C12": 1.44, "C10–C12": 1.44, "Mo1–C14": 2.36, "C14–C16": 1.4, "C16–C18": 1.41, "C18–C20": 1.4, "Mo1–C22": 2.36, "C20–C22": 1.41, "Mo1–C24": 2.11, "C14–C24": 1.49, "C22–C24": 1.5, "Mo1–H25": 2.05, "C24–H25": 1.17}, "bader_charge_e": 0.02, "bader_charges_e": {"Mo1": 1.15, "C2": -0.14, "C4": -0.14, "C6": -0.15, "C8": -0.15, "C10": -0.14, "C12": -0.13, "C14": -0.17, "C16": -0.01, "C18": -0.04, "C20": -0.0, "C22": -0.18, "C24": -0.38}, "work_function_eV": {"clean": 4.94, "with_it": 4.18}, "d_band_centre_of_the_bonded_atoms_when_clean_eV": -0.32, "largest_move_of_a_slab_atom_Å": 0.13, "wavenumbers_cm-1": "144i 6 24 32 40 53 62 72 108 155 187 287 336 355 381 398 416 434 445 533 556 569 583 603 615 701 742 768 775 778 785 808 822 832 845 858 908 924 945 954 968 976 986 992 1040 1100 1107 1110 1123 1139 1174 1256 1277 1290 1361 1374 1385 1385 1394 1432 1438 1448 1509 2205 3058 3060 3070 3077 3085 3090 3095 3101 3106 3114 3115"}}, "notes": ["Mo(C6H6)2* is taken as it lands from the gas, with no full bond from its Mo to the slab. A form with one may be much lower, and may be the one in which it lands on another face.", "Whatever has over nine atoms other than H is in a wider cell than the rest. Each energy is taken against its own cell's clean slab."], "run_times": ["a search for a fragment's poses with the learned potential PET-MAD (115 atoms): 1,255 s on 16 vCPUs (AMD EPYC).", "a search for a step's saddles with the learned potential PET-MAD (115 atoms): 8,325 s on 16 vCPUs (Intel Xeon).", "rev-vdW-DF2 search for a saddle and its ends in our DFT code, with the learned potential PET-MAD choosing the steps (115 atoms): 13,246 s on 16 vCPUs (Intel Xeon).", "rev-vdW-DF2 relaxation of a slab in our DFT code (90 atoms): 49 s on 16 vCPUs (AMD EPYC).", "rev-vdW-DF2 single point on a slab in our DFT code, with a search for lower electronic states, 3 runs (90 to 115 atoms): 149 to 664 s each on 16 vCPUs (AMD EPYC, Intel Xeon).", "r²SCAN+rVV10 single point on a slab in our DFT code, with a search for lower electronic states, 2 runs (90 to 115 atoms): 187 to 258 s each on 16 vCPUs (AMD EPYC).", "optB88-vdW single point on a slab in our DFT code, with a search for lower electronic states, 2 runs (90 to 115 atoms): 125 to 128 s each on 16 vCPUs (Intel Xeon).", "RPBE single point on a slab in our DFT code, with a search for lower electronic states, 2 runs (90 to 115 atoms): 66 to 116 s each on 16 vCPUs (AMD EPYC, Intel Xeon).", "searches for saddles and their ends with a learned potential, and not DFT (115 atoms): 33 s on one shared H100.", "rev-vdW-DF2 relaxation of a held top in our DFT code, with the learned potential PET-MAD choosing the steps (115 atoms): 401 s on 16 vCPUs (Intel Xeon).", "rev-vdW-DF2 force constants of an adsorbate by finite differences in our DFT code, 5 runs (115 atoms): 745 to 1,642 s each on 16 vCPUs (AMD EPYC, Intel Xeon)."]}